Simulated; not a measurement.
{"formula": "AgMg2InS4", "space_group": "I-42m", "property": "point defect", "of": {"defect": "Ag vacancy"}, "method": {"name": "r²SCAN supercell at one k-point, searched from several starting structures in PBEsol, corrected for its size, and set against HSE06's band edges", "program": "VASP 6.6.1, with our DFT code for the band edges and the permittivity, and pydefect 0.10.1 for the correction", "known_error": "This sort of defect wasn't checked systematically, but donors' levels deeper than 0.1 eV were 0.4 eV from measured ones on average, and anion vacancies' 0.6 eV, and localised holes were up to 0.8 eV too deep; formation energies were 0.5 eV off for Schottky and Frenkel pairs, nearly all in halides, and a like calculation of neutral oxygen vacancies was 0.8 eV off."}, "notes": ["Charges from +1 to −1 were calculated, in a supercell of 48 atoms whose images lie 10.8 Å apart. There, at one mean-value k-point, away from Γ, VASP relaxed eight defect structures with PBEsol, and then, with r²SCAN, the best at each charge that the defect held. A relaxation stops, often at its first step in the second functional, once it is predicted to gain under 4 meV more in the first or 8 meV in the second, and that gain is counted. One that runs out of steps may have up to 50 meV left. The size correction (after Kumagai and Oba) uses a static permittivity of 7.4 to 7.6 by axis.", "The remaining notes are on the crystal's structure and ground state.", "r²SCAN puts Cu's and Ag's filled d levels too high, so such a compound's gap is typically 0.6 to 1.1 eV too narrow, and can close."], "caution": "Some of these results are doubtful; see the notes after them.", "values": {"host_band_gap_eV": 2.82, "stable_charges": [1, 0, -1], "further_charges_may_be_stable": true, "transition_levels": [{"charges": "+1/0", "above_valence_band_eV": null, "below_conduction_band_eV": null}, {"charges": "0/-1", "above_valence_band_eV": 0.56, "below_conduction_band_eV": 2.26}], "formation_energy_with_fermi_level_at_valence_band_top_eV": {"+1": 1.57, "0": 1.6, "-1": 2.15}, "formation_energy_with_fermi_level_in_mid_gap_eV": 0.75, "growth_for_these_energies": {"favours_the_defect": "most", "chemical_potentials_from_elements_at_0_K_eV": {"Ag": -0.32}, "in_equilibrium_with": ["the phases into which the crystal would decompose, in its place", "elemental S", "solid MgS from the Materials Project", "solid AgInS₂ from the Materials Project", "solid MgIn₂S₄ from the Materials Project"]}, "opposite_growth": {"chemical_potentials_from_elements_at_0_K_eV": {"Ag": 0.0}, "in_equilibrium_with": ["the phases into which the crystal would decompose, in its place", "elemental Ag"], "adds_to_formation_energy_eV": 0.32}, "unpaired_electrons": {"+1": 0, "0": 1, "-1": 0}, "capture_of_a_carrier": {"charge_before": 0, "captures": "electron", "zero_phonon_line_eV": 2.26, "relaxation_energy_eV": 0.54, "mean_phonon_energy_meV": 26, "huang_rhys_factor": 20.4, "classical_barrier_to_nonradiative_capture_eV": 1.36, "emission_peak_if_radiative_eV": 1.72, "emission_width_at_300_K_eV": 0.41}}, "structure": {"cell": {"a": 5.797, "c": 11.238}, "sites": [["Ag", "2a", 0, 0, 0], ["Mg", "4d", 0, 0.5, 0.25], ["In", "2b", 0, 0, 0.5], ["S", "8i", 0.2429, 0.2429, 0.3698]], "relaxed_in": "r²SCAN", "starting_structure": "a calculated one from the Alexandria database"}, "ground_state": {"method": "r²SCAN", "program": "our DFT code", "energy_above_hull_meV_per_atom": 15, "magnetic_order": "none"}, "notes_on_the_results": {"notes": ["Aligned by the mean electrostatic potential, HSE06's valence-band top lies 0.49 eV below r²SCAN's, and its conduction-band bottom 0.12 eV above r²SCAN's, whose gap is 2.21 eV with the supercell's settings. Unless it is said below, a deep level stays put while those edges move, so its depth changes by that edge's shift.", "The level (+1/0) isn't settled, since if the localised hole comes out too deep, it comes out too near the valence band. The crossing (+1/−1) doesn't depend on that, and lies 0.29 eV above the valence-band top. At the level (0/−1) the hole is localised on a single S (one with 1 In and 2 Mg neighbours), though it is at the point of spreading. Its energy is taken from the orbital that it empties, in the distorted cell with that orbital filled, since r²SCAN would spread it out, and moves with the valence-band top from r²SCAN to HSE06.", "At a charge of −1, its 4 nearest S (at first 2.57 Å away) move about 0.05 Å inwards. At a charge of +1, one S atom nearby moves 1.1 Å, and then has 1 S at 2.10 Å and 1 Mg at 2.56 Å, while one other S atom moves 1.0 Å. At a charge of 0 the defect has the localised hole. 62% of its orbital is on one S, with 14% on another S and 9% on one Ag, up to 6.0 Å away. The first S's 2 bonds to Mg, of 2.42 Å, lengthen by 0.10 Å, and its bond to In, of 2.43 Å, lengthens by 0.08 Å. The S moves 0.36 Å relative to those neighbours.", "These energies put the crystal 15 meV per atom above its competing phases of other formulas, which is within the functional's error, so it is taken as level with them, which narrows the chemical potentials' range or fixes them.", "At a charge of 0 the defect can capture an electron from the conduction-band bottom, which frees 2.26 eV. The atoms then move, by 4.0 amu^½ Å in mass-weighted distance, and give 0.54 eV to phonons, so the emission peaks at 1.72 eV. Of that relaxation, 0.14 eV is the correction for the cell's size, mostly for the ions' polarisation beyond it. The motion and its forces are only those within the cell. By the forces that set off that motion, the phonons' mean energy is 26 meV, and so the Huang–Rhys factor is 20. That makes the band 0.28 eV wide at half its height in the cold, and 0.41 eV at 300 K. The two states' parabolas cross 1.4 eV up, which is the classical barrier to capture without light. Any error in HSE06's gap passes into these energies. Stiff modes rule the phonons' mean energy, so the Huang–Rhys factor is a lower bound. In our tests in GaN, this method's emission peaks were 0.15 to 0.9 eV too low.", "With the Fermi level at the valence-band top, Mg on Ag's site and a distant vacancy of Mg together cost 1.0 eV less, so there this vacancy may turn into such a pair.", "These numbers aren't settled, and are only for information. Counted from the valence-band top, the runs put the level (+1/0) at 0.03 eV.", "With the Fermi level less than 0.66 eV below the conduction-band bottom its energy is below zero, so it would form until it had pushed the Fermi level back.", "The charge 0 is stable by only 0.27 eV, which is within this method's error, so it may not be stable at all. Only the nearest neighbours are listed, so longer bonds may be left out. HSE06 often makes so wide a gap too narrow, by a few tenths of an eV or, in the widest, by over 2 eV, so levels may lie further from one edge or both than is given, and one just inside the true gap may be missed. The edges' error also passes into the formation energies of charged states, and of those with a shallow or localised carrier."]}, "run_times": {"this_property": ["Our DFT code, r²SCAN single point (8 atoms, 75 k-points): 7 s on 4 vCPUs (AMD EPYC).", "Our DFT code, HSE06 single point (8 atoms, 75 k-points): 27 s on 16 vCPUs (AMD EPYC).", "Our DFT code, r²SCAN single point with band energies (8 atoms, 5×5×5 k-mesh, bands at 4 k-points): 8 s on 4 vCPUs (AMD EPYC).", "Our DFT code, r²SCAN DFPT Γ-point phonons, permittivity and Born charges with their ground state (8 atoms, 75 k-points, further k-points of its own for the field's response): 19 s on 16 vCPUs (AMD EPYC).", "pydefect, finite-size charge corrections, 11 runs: 2 to 3 s each on 4 vCPUs (AMD EPYC), summing to 23 s.", "Its runs, timed or not, include those on the perfect crystal, and any on an element, but not those behind its hull of competing phases."]}}